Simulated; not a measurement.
{"series": "Fe on Cd's site in different crystals", "what_changes": "the host, in order of its band gap", "about": "These values are gathered from the members' own records, and the series may have further members that aren't given here. A pair of members is compared in the methods that have both. The methods disagree on it if two put it in opposite orders, each by more than any stated margin, and it's otherwise too close to tell if one is within that margin. Signs are counted likewise. A percentage is null where the mean size is within the margin. Agreement between methods doesn't show that they're right.", "quantities": [{"quantity": "the donor level, at which it stops being positive, in eV below the conduction-band bottom", "methods_and_checks": ["Each member is one guest atom in a supercell at one k-point, corrected for the cell's size, and usually by a larger cell in r²SCAN, which in narrow gaps has four. With VASP its structures were searched for in PBEsol and relaxed in r²SCAN, with rVV10 where that is named. The hybrids HSE06 and DD-RSH-CAM, in our DFT code, start mainly from those and from each other's, and r²SCAN's levels are set against HSE06's band edges, so the three aren't independent. Spin–orbit coupling is left out. Where an element has several sites, members may be on different ones. A value that isn't settled is left out, and the members' own records have further doubts. On 104 measured levels r²SCAN was 14% of the gap off on average, which passed our mark. It missed on 3d metals on a site and in Ge. On 105 measured levels HSE06 was 13% of the gap off on average, which passed our mark. It missed on 3d metals on a site, on interstitials and in Ge. On 98 measured levels DD-RSH-CAM was 16% of the gap off on average, which passed our mark. It missed on 3d metals on a site, on interstitials, in Ge, on single acceptors, on interstitial hydrogen and on 3d metals. The tests of the method as it's run here weren't blind: the calculation, and our rules for which values count, were refined after results on those cases had been seen, though nothing was fitted to them. In earlier blind tests against measurement, all three passed our mark on hydrogen and missed it on single donors, and r²SCAN passed it on 3d metals and missed it on single acceptors. A level in the gap is never negative, so the tally of signs says nothing here."], "members": [{"member": "CdSe (P6_3mc)", "r²SCAN+rVV10": 0.76, "HSE06": 1.22, "DD-RSH-CAM": 1.54}, {"member": "CdTe (F-43m)", "note": "None was found in HSE06 and DD-RSH-CAM.", "r²SCAN+rVV10": 1.14}, {"member": "CdS (F-43m)", "r²SCAN": 0.92, "HSE06": 1.37, "DD-RSH-CAM": 1.54}, {"member": "CdS (P6_3mc)", "r²SCAN+rVV10": 1.06, "HSE06": 1.49, "DD-RSH-CAM": 1.66}, {"member": "Mg3CdTe4 (P-43m)", "r²SCAN+rVV10": 1.98, "HSE06": 2.55, "DD-RSH-CAM": 3.12}], "agreement": {"margin": 0.05, "all methods": {"on_each_member's_sign": {"agree": 4, "disagree": 0}, "on_each_pair's_order": {"agree": 5, "disagree": 0, "too_close_to_tell": 1}}, "HSE06 against r²SCAN+rVV10": {"on_each_member's_sign": {"agree": 3, "disagree": 0}, "on_each_pair's_order": {"agree": 3, "disagree": 0}, "mean_difference": 0.487, "mean_absolute_difference_as_percent_of_the_mean_size": 38.4, "mean_absolute_difference_in_changes_between_members_as_percent_of_their_mean_size": 11.5}, "DD-RSH-CAM against r²SCAN+rVV10": {"on_each_member's_sign": {"agree": 3, "disagree": 0}, "on_each_pair's_order": {"agree": 3, "disagree": 0}, "mean_difference": 0.84, "mean_absolute_difference_as_percent_of_the_mean_size": 66.3, "mean_absolute_difference_in_changes_between_members_as_percent_of_their_mean_size": 44.3}}}, {"quantity": "formation energy from the elements at 0 K, with the Fermi level in mid-gap, in eV", "methods_and_checks": ["The guest comes from its element at 0 K, and any atom that it replaces returns to its own, so no compound limits their chemical potentials. The Fermi level is in the middle of HSE06's gap, and each method has its own lowest charge there. The elements have r²SCAN's structures and magnetic orders in each method, but for weak moments and moves worth under 0.05 eV, and any change that r²SCAN found in a larger supercell is added in each. Unless it's noted otherwise, the r²SCAN and rev-vdW-DF2 values are VASP's, shifted by our DFT code's difference from it on single points in r²SCAN. The HSE06 value comes from the same code and supercells as its levels, with no dispersion forces. The rev-vdW-DF2 value comes from single points in VASP on r²SCAN's structures and spins, at each charge within 0.5 eV of the lowest in r²SCAN. HSE06's and rev-vdW-DF2's formation energies haven't been checked against measurements."], "members": [{"member": "CdSe (P6_3mc)", "note": "The charge in mid-gap is +1 in r²SCAN+rVV10, 0 in HSE06, +1 in rev-vdW-DF2. HSE06's value rests on elemental Fe, and a hybrid is poorly suited to a magnetic metal.", "r²SCAN+rVV10": 1.05, "HSE06": 0.13, "rev-vdW-DF2": 1.14}, {"member": "CdTe (F-43m)", "note": "HSE06's value rests on elemental Fe, and a hybrid is poorly suited to a magnetic metal.", "r²SCAN+rVV10": 1.31, "HSE06": 0.4, "rev-vdW-DF2": 1.52}, {"member": "CdS (F-43m)", "note": "The charge in mid-gap is +1 in r²SCAN, 0 in HSE06, +1 in rev-vdW-DF2. HSE06's value rests on elemental Fe, and a hybrid is poorly suited to a magnetic metal.", "r²SCAN": 0.68, "HSE06": -0.08, "rev-vdW-DF2": 0.93}, {"member": "CdS (P6_3mc)", "note": "The charge in mid-gap is +1 in r²SCAN+rVV10, 0 in HSE06, +1 in rev-vdW-DF2. HSE06's value rests on elemental Fe, and a hybrid is poorly suited to a magnetic metal.", "r²SCAN+rVV10": 0.77, "HSE06": -0.13, "rev-vdW-DF2": 0.94}, {"member": "Mg3CdTe4 (P-43m)", "note": "HSE06's value rests on elemental Fe, and a hybrid is poorly suited to a magnetic metal.", "r²SCAN+rVV10": 1.4, "HSE06": 0.46, "rev-vdW-DF2": 1.66}], "agreement": {"margin": 0.1, "all methods": {"on_each_member's_sign": {"agree": 3, "disagree": 1, "too_close_to_tell": 1}, "on_each_pair's_order": {"agree": 8, "disagree": 0, "too_close_to_tell": 2}}, "rev-vdW-DF2 against HSE06": {"on_each_member's_sign": {"agree": 3, "disagree": 1, "too_close_to_tell": 1}, "on_each_pair's_order": {"agree": 8, "disagree": 0, "too_close_to_tell": 2}, "mean_difference": 1.08, "mean_absolute_difference_as_percent_of_the_mean_size": 450.8, "mean_absolute_difference_in_changes_between_members_as_percent_of_their_mean_size": 29.5}, "r²SCAN+rVV10 against HSE06": {"on_each_member's_sign": {"agree": 3, "disagree": 1}, "on_each_pair's_order": {"agree": 5, "disagree": 0, "too_close_to_tell": 1}, "mean_difference": 0.917, "mean_absolute_difference_as_percent_of_the_mean_size": 327.7, "mean_absolute_difference_in_changes_between_members_as_percent_of_their_mean_size": 6.4}}}]}